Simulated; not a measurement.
{"formula": "PtTe2", "space_group": "P6_3mc", "property": "relaxed structure and formation energy", "method": {"name": "r²SCAN+rVV10", "program": "our DFT code", "known_error": "On layered crystals in our tests, it missed measured formation enthalpies by 0.08 eV per atom and volumes by 1.9% on average. Its competing phases and elements may have used one too. Put on one zero, their energies agreed within 0.13 meV per atom in nine of ten, but about one magnetic run in fifty ended in another state."}, "notes": ["A learned potential took the relaxation's first steps, and DFT finished it. No distortion of lower symmetry was looked for, except any that an order of spins or orbitals brings, so the crystal may be unstable against one.", "The values with spin–orbit coupling rest on a further run, with no atom moved. All the others leave it out. In our tests on six compounds, our DFT code and VASP differed by 0.01 eV per atom on average in the coupling's effect on the formation energy.", "The hull is built from a list of measured and predicted phases of these elements, in the same method. Most of those were relaxed by a learned potential and then loosely by DFT, which in a few left the potential's cell as it was.", "In our tests the cohesive energies of 22 transition metals missed by 0.4 eV per atom on average, and a compound carries its elements' errors in proportion.", "The states at the Fermi level are averaged over about 0.1 eV.", "A label such as Te1 counts that element's sites, in the structure's order.", "The formation energy is relative to fcc Pt and trigonal Te."], "structure": {"cell": {"a": 3.996, "c": 11.446}, "sites": [["Pt", "2b", "1/3", "2/3", 0], ["Te", "2a", 0, 0, 0.1216], ["Te", "2b", "1/3", "2/3", 0.3792]], "relaxed_in": "r²SCAN+rVV10", "before_relaxation": {"source": "a calculated one from the Open Quantum Materials Database", "space_group": "P6_3mc", "cell": {"a": 4.028, "c": 11.462}, "sites": [["Pt", "2b", "1/3", "2/3", 0], ["Te", "2a", 0, 0, 0.1221], ["Te", "2b", "1/3", "2/3", 0.3788]]}}, "values": {"formation_energy_eV_per_atom": -0.414, "energy_above_hull_meV_per_atom": 13, "cohesive_energy_eV_per_atom": 4.12, "band_gap_eV": 0.0, "states_at_fermi_level_per_eV_per_atom": 0.31, "unenhanced_sommerfeld_coefficient_mJ_per_K2_per_mol_of_atoms": 0.73, "density_g_per_cm3": 9.45, "volume_Å3_per_atom": 26.38, "magnetic_order": "none", "formation_energy_with_spin_orbit_eV_per_atom": -0.389, "band_gap_with_spin_orbit_eV": 0.0, "states_at_fermi_level_with_spin_orbit_per_eV_per_atom": 0.35, "dimensions_of_bonding": 2, "is_polar": true, "nearest_neighbours_Å": {"Pt–Te": 2.69}, "neighbours": {"Pt": "6 Te at 2.69 Å [PtTe₆ octahedron, angles 84 to 96°]", "Te1": "3 Pt at 2.69 Å", "Te2": "3 Pt at 2.69 Å"}, "shortest_distances_of_other_pairs_Å": {"Pt–Pt": 4.0}, "lowest_mixture_of_other_formulas": [{"formula": "Pt2Te3", "space_group": "R-3m", "share_of_atoms": 0.714, "formation_energy_eV_per_atom": -0.415, "structure_is_from": "the Materials Project"}, {"formula": "PtTe5", "space_group": "P2/m", "share_of_atoms": 0.286, "formation_energy_eV_per_atom": -0.175, "structure_is_from": "Alexandria"}], "energy_above_that_mixture_meV_per_atom": -67}, "measured": ["Measured on PtTe2 (1T monolayer, P-3m1): band gap 0.51 eV (monolayer, film, scanning tunneling spectroscopy).", "Measured on PtTe2 (layered 1T, P-3m1): band gap 0.5 eV (monolayer, scanning tunneling spectroscopy).", "Measured on PtTe2 (moncheite, P-3m1): density 10.16 g/cm³.", "Measured on PtTe2 (CdI2 type, P-3m1): density 9.8 g/cm³ (single crystal, slightly Pt-deficient, trace S, hydrostatic weighing).", "Measured on PtTe2 (P-3m1): formation enthalpy -81 kJ/mol (powder, 298.15 K, calorimetry).", "Measured on PtTe2 (P-3m1): formation enthalpy -14 kcal/mol (298 K).", "Measured on Te2Pt (P-3m1): volume 24.43 Å³/atom (diffraction)."], "notes_on_the_results": {"notes": ["Through its 6 Te, Pt shares edges with 6 Pt.", "The strongest bonds, judged by their lengths, form layers, and the shortest contact between those is Te–Te at 3.74 Å.", "The crystal lies 13 meV per atom above another structure of this formula, a measured one (COD 1537197) in space group P-3m1. That structure has a formation energy of −0.427 eV per atom and 24.9 Å³ per atom, and is listed with 3 atoms in its primitive cell. On its own mesh of k-points, that structure's gap is zero in r²SCAN+rVV10.", "No lower state came from starting with parallel spins."]}, "run_times": {"relaxation_and_ground_state": ["The learned potential PET-MAD, first guess at the structure, which DFT may not use (6 atoms): 12 s on 4 vCPUs (AMD EPYC).", "Our DFT code, r²SCAN+rVV10 single point, 4 runs (6 atoms): from 10 s (243 k-points, light settings) to 18 s (243 k-points, spin-polarised, light settings) on 4 vCPUs (AMD EPYC), summing to 58 s.", "Our DFT code, r²SCAN+rVV10 relaxation (6 atoms, 324 k-points, 7 steps): 29 s on 4 vCPUs (AMD EPYC).", "Our DFT code, r²SCAN+rVV10 relaxation (6 atoms, 735 k-points, 5 steps): 11 s on 16 vCPUs (AMD EPYC).", "Our DFT code, r²SCAN+rVV10 single point with band energies (6 atoms, 400 k-points, bands at 152 k-points): 13 s on 16 vCPUs (AMD EPYC).", "Our DFT code, r²SCAN+rVV10 single point with density of states (6 atoms, 192 k-points, 1,536-point k-mesh for the density of states): 17 s on 4 vCPUs (AMD EPYC).", "Our DFT code, r²SCAN+rVV10+SOC single point with density of states (6 atoms, 192 k-points, 1,536-point k-mesh for the density of states): 23 s on 16 vCPUs (AMD EPYC).", "Together these used 20 vCPU-minutes."]}}